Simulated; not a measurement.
{"formula": "Hf3TiO8", "space_group": "P-1", "property": "doping limits", "method": {"name": "r²SCAN supercells of the charged native defects, at one k-point, corrected for their size, and set against HSE06's band edges, with the energies of some that come near setting a limit from a larger supercell of 192 atoms", "program": "VASP 6.6.1, with our DFT code for the band edges and the permittivity, and pydefect 0.10.1 for the correction", "known_error": "Where two crystals' limits differed by 0.75 eV or more, the one with the lower value had reached the higher measured carrier density in 26 of 26 p-type pairs, mostly against three oxides, and 36 of 47 n-type ones, and in wide gaps the limits can be too hopeful by 0.7 eV or more."}, "notes": ["The limits are from vacancies of Hf, Ti and O; interstitial Hf, Ti and O; the antisites O on Hf, O on Ti, Hf on O and Ti on O. Of the sites of O, only three were calculated. Net charges are in brackets, with any spin. With its electrons paired, each is taken at its usual charges, or, if it has none, at growing charges of both signs, up to one that is too great for it, and beyond 4 only as far as its ions' full charges lead. Unpaired electrons are tried where one of those states has a level for them. A listed state needn't be the defect's stable one anywhere in the gap, and at a high charge may include carriers that the host traps beside it. The supercell has 96 atoms, and its images lie 10.5 Å apart. There, at one mean-value k-point, away from Γ, VASP relaxed 181 defect structures with PBEsol, and then, with r²SCAN, each defect's best at each charge that it held. A relaxation stops, often at its first step in the second functional, once it is predicted to gain under 4 meV more in the first or 8 meV in the second, and that gain is counted. One that runs out of steps may have up to 50 meV left. The size correction (after Kumagai and Oba) uses a static permittivity of 18 to 30 by axis.", "A limit is the Fermi level at which the first of these native defects costs nothing, and says nothing of whether a dopant dissolves or is shallow.", "The remaining notes are on the crystal's structure and ground state.", "In a wide-gap oxide of Ti, V, Nb, Ta, Mo or W, the gap in r²SCAN is typically 0 to 15% below the measured edge of absorption, by our tests."], "caution": "Some of these results are doubtful; see the notes after them.", "structure": {"cell": {"a": 5.044, "b": 5.26, "c": 10.203, "alpha": 90.66, "beta": 90.83, "gamma": 99.17}, "sites": [["Hf", "2i", 0.2154, 0.2859, 0.4804], ["Hf", "2i", 0.2183, 0.2916, 0.9786], ["Hf", "2i", 0.2201, 0.794, 0.7704], ["Ti", "2i", 0.2484, 0.7938, 0.2731], ["O", "2i", 0.0391, 0.0346, 0.6243], ["O", "2i", 0.0505, 0.0217, 0.1219], ["O", "2i", 0.0613, 0.533, 0.6248], ["O", "2i", 0.0633, 0.5293, 0.1342], ["O", "2i", 0.4273, 0.6471, 0.407], ["O", "2i", 0.426, 0.6567, 0.9168], ["O", "2i", 0.4337, 0.137, 0.3383], ["O", "2i", 0.4449, 0.16, 0.8323]], "relaxed_in": "r²SCAN", "starting_structure": "an ordered model of a disordered alloy, made by putting other elements into a structure from the Materials Project or the Crystallography Open Database and relaxing it with the learned potential PET-OMat"}, "values": {"host_band_gap_eV": 4.59, "p_type_limit_above_valence_band_eV": 1.04, "n_type_limit_below_conduction_band_eV": -0.13, "growth_for_these_limits": "the best for each doping", "are_only_lower_bounds": true}, "ground_state": {"method": "r²SCAN", "program": "our DFT code", "energy_above_hull_meV_per_atom": 27, "magnetic_order": "none"}, "notes_on_the_results": {"notes": ["Aligned by the mean electrostatic potential, HSE06's valence-band top lies 0.67 eV below r²SCAN's, and its conduction-band bottom 0.63 eV above r²SCAN's, whose gap is 3.29 eV with the supercell's settings. These values leave out spin–orbit coupling, which hardly changes the ground state's gap. HSE06 can make a gap this wide too narrow, and both limits too hopeful. In our tests the limits were up to 0.7 eV too hopeful in main-group oxides and nitrides, and the gaps fell shortest in salts, while those of titanates and a tantalate were about right. The chemical potentials are bounded by the crystal's competing phases, calculated in our DFT code with r²SCAN at 0 K, and by O₂ at 1000 K and 1 bar, with free energies from CODATA and the NIST-JANAF tables. Any lower form of its own formula is ignored. These energies put the crystal 27 meV per atom above its competing phases of other formulas, which is within the functional's error, so it is taken as level with them, which narrows the chemical potentials' range or fixes them.", "With r²SCAN, VASP also relaxed the defects that come within 0.2 eV of setting a limit in a larger supercell, of 192 atoms whose images lie 13.4 Å apart, and corrected them likewise. That changed their energies by 0.00 eV for the O vacancy (2+), +0.26 eV for interstitial Ti (4+), +0.73 eV for Ti on O (6+), +0.03 eV for the Hf vacancy (4−), +0.13 eV for the Ti vacancy (4−) and +0.43 eV for O on Hf (6−). The results include those changes, while the structures and the other defects' energies are the first cell's. The first cell alone gave a p-type limit of 1.04 eV and an n-type limit of −0.12 eV. In our tests, doubling the cell once more moved such defects' pinning levels by 0.03 eV on average, either way, and by 0.16 at most.", "p-type limit: 1.04 eV, counted from the valence-band top into the gap. With the Fermi level there, the O vacancy (2+) costs nothing. This is with chemical potentials, counted from the elements at 0 K, of −9.21 eV for Hf, −7.78 eV for Ti and −1.10 eV for O, in equilibrium with O₂ gas at 1000 K and 1 bar, solid HfO₂ from the Materials Project and solid TiO₂ from the Materials Project.", "In that growth, with the Fermi level at the valence-band top, the formation energies, in the order in which the donors would pin it, are −2.07 eV for the O vacancy (2+), −3.64 eV for interstitial Ti (4+), −5.01 eV for Ti on O (6+), −4.52 eV for Hf on O (6+), −2.83 eV for interstitial Hf (4+), −3.40 eV for Ti on O (5+, spin 1/2), −1.74 eV for interstitial Ti (3+, spin 1/2), −1.65 eV for Hf on O (5+, spin 1/2), −0.46 eV for Ti on O (4+), −0.22 eV for interstitial Hf (3+, spin 1/2), 2.63 eV for Hf on O (4+), 3.17 eV for Ti on O (3+, spin 1/2), 5.51 eV for Hf on O (3+, spin 1/2), 6.35 eV for O on Hf (2+), 6.45 eV for Ti on O (2+), 9.64 eV for Hf on O (2+) and 6.60 eV for O on Hf (+, spin 1/2). Around the O vacancy (2+), its 3 nearest Hf (at first 2.01 to 2.14 Å away) move about 0.2 Å outwards.", "n-type limit: −0.13 eV, counted from the conduction-band bottom into the gap, and so inside the band. Only with the Fermi level there would the Hf vacancy (4−) cost nothing. In a gap this wide, the error in that edge leaves it open whether n-type doping is hindered. This is with chemical potentials, counted from the elements at 0 K, of −3.40 eV for Hf, −1.98 eV for Ti and −4.00 eV for O, in equilibrium with solid HfO₂ from the Materials Project, solid TiO₂ from the Materials Project and solid Ti₅O₉.", "In that growth, with the Fermi level at the conduction-band bottom, the formation energies, in the order in which the acceptors would pin it, are 0.51 eV for the Hf vacancy (4−), 0.75 eV for the Ti vacancy (4−), 2.14 eV for O on Hf (6−), 0.91 eV for interstitial O (2−), 2.77 eV for O on Ti (6−), 4.40 eV for O on Hf (5−, spin 1/2), 4.93 eV for O on Ti (5−, spin 1/2), 3.53 eV for the Ti vacancy (3−, spin 1/2), 3.54 eV for the Hf vacancy (3−, spin 1/2), 5.78 eV for O on Ti (4−), 6.11 eV for O on Hf (4−), 8.04 eV for O on Ti (3−, spin 1/2), 8.05 eV for O on Hf (3−, spin 1/2), 3.65 eV for interstitial O (−, spin 1/2), 9.96 eV for O on Ti (2−), 10.47 eV for O on Hf (2−), 12.91 eV for O on Ti (−, spin 1/2) and 13.38 eV for O on Hf (−, spin 1/2). Around the Hf vacancy (4−), its 7 nearest O (at first 2.06 to 2.20 Å away) move about 0.2 Å outwards.", "O on Hf (4+), O on Hf (3+), O on Ti (2+) and O on Ti (+) are left out, since each doesn't hold that charge here, and takes electrons from the valence band or from distant atoms. The O vacancy (+), Hf on O (2−), Hf on O (−), Ti on O (2−) and Ti on O (−) are left out, since each doesn't hold that charge here, and gives electrons to the conduction band or to distant atoms. Whether a defect holds a charge was tested only in PBEsol or r²SCAN, so a state that is left out might be held with the Fermi level between r²SCAN's band edge and HSE06's. The n-type limit lies beyond r²SCAN's own band edge, so such a state could pin the Fermi level sooner. Ti on Hf wasn't calculated, being neutral at the ions' usual charges. But such an added ion may take another charge, so a limit may be too hopeful. One of the runs for O on Hf (6−) gave no usable energy, so a cheaper form may have been missed.", "A self-trapped electron in the perfect crystal, which isn't counted here, costs nothing with the Fermi level 0.73 eV below the conduction-band bottom, so by this method it pins the Fermi level there first."]}, "run_times": {"this_property": ["Our DFT code, r²SCAN single point (24 atoms, 40 k-points): 21 s on 4 vCPUs (Intel Xeon 6975P-C).", "Our DFT code, HSE06 single point with band energies (24 atoms, 18 k-points, bands at 7 k-points): 2.8 min on 16 vCPUs (AMD EPYC).", "Our DFT code, r²SCAN single point with band energies (24 atoms, 72 k-points, bands at 4 k-points): 32 s on 4 vCPUs (Intel Xeon 6975P-C).", "Our DFT code, r²SCAN DFPT Γ-point phonons, permittivity and Born charges with their ground state (24 atoms, 40 k-points, further k-points of its own for the field's response): 3.3 min on 16 vCPUs (Intel Xeon).", "pydefect, finite-size charge corrections, 222 runs: 2 to 3 s each on 4 vCPUs, summing to 8.2 min.", "Its runs, timed or not, include those on the perfect crystal, and any on an element, but not those behind its hull of competing phases."]}}